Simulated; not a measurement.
{"guest": "F", "face": "Rh(211)", "about": "F on the face and between the atoms under it. That bears on whether it gathers at the face of a growing film of Rh, or is buried in it. The face was cut from the crystal with a = 3.81 Å. It has (111) terraces three atoms wide, between (100) steps. In r²SCAN+rVV10 a thinner clean slab has a lower magnetic state, which isn't used.", "coverage": "1 F atom in the cell, or 1.4 on each nm²", "method": "Plane-wave PAW DFT in VASP 6.6.1, with its usual datasets at 450 eV. rev-vdW-DF2 made the structures, from the proposals of the learned potential PET-MAD. RPBE, BEEF-vdW and r²SCAN+rVV10 are single points on those, with all lengths scaled to each one's own lattice. The face is an ideal one, in a small cell with no other defect, and energies are electronic unless they say otherwise. The slab is Rh56, 10.0 Å thick with its lowest 16 atoms held, in a cell of 0.71 nm² by 23.6 Å. Its k-mesh is 3×3 for structures and 4×4 shifted for energies, which are extrapolated from a Gaussian smearing of 0.2 eV, and have a dipole correction. The slab's runs have no spin, and each state was tested for a magnet from one start in rev-vdW-DF2. Against rev-vdW-DF2's, lengths are +1.2% in RPBE, +1.2% in BEEF-vdW, -0.3% in r²SCAN+rVV10. A depth is measured from the surface that a ball of radius 4 Å traces as it rolls over the film's nuclei. An atom is on the face where that is negative, shallow down to 2.15 Å, and deep from there to 4.3 Å.", "search": "PET-MAD relaxed 224 starts of the atom, on the face and under it, and found 19 minima that leave the other atoms on their sites. DFT relaxed the lowest few of each zone. A zone's state is the lowest that ended there. Any structure in which whole planes of the film had slid was set aside, even if lower, since these values are for the unfaulted film. PET-MAD then tried 96 bands between near minima, and 48 pushes of the atom. A top is the highest saddle that DFT converged on the lowest route that was found between two states, and was followed down on both sides. A route may begin at any site on the face whose depth is less than −0.8 Å, since moves along the face are taken to be easier. A lower state or route may exist, and a hop this near the face needn't have the bulk's barrier. Last, as a test, each buried state with a film atom over 0.6 Å off its clean site was shaken at random, by about 0.08 Å an atom, and relaxed again. One such shake can miss an unstable state.", "known_errors": ["Our check against measurements, mostly quoted ones, had only lone atoms in pure metals, with no halogen and only two on a lattice site. It added the interstitials' zero-point energies. For the deepest H's energy against the enthalpy of solution in the bulk, in 14 cases (H), rev-vdW-DF2 was off by a mean 0.11 eV (24% of their mean size), and by 21% in the changes between them, which met our mark. The first figure is 42% in RPBE, 52% in BEEF-vdW and 23% in r²SCAN+rVV10. For the face's state against the deepest, beside the enthalpy of segregation, in 15 cases (C, S, Si and H), rev-vdW-DF2 was off by a mean 0.29 eV (23% of their mean size), and by 56% in the changes between them, which missed our mark. The first figure is 25% in RPBE, 25% in BEEF-vdW and 30% in r²SCAN+rVV10. Those on a lattice site were off by 0.70 eV (50%) and 0.75 eV (79%), against measurements that we had marked beforehand as weak.", "For the barriers against measured ones, most of which are of diffusion in the bulk and were set beside the inner hop's, in 15 cases (C, H, N and O), rev-vdW-DF2 was off by a mean 0.24 eV (18% of their mean size), and by 34% in the changes between them, which missed our mark. The first figure is 17% in RPBE, 19% in BEEF-vdW and 19% in r²SCAN+rVV10.", "In random samples, the differences between a case's states and tops moved by a mean 0.01 eV (1% of their mean size) and at most 0.10 eV, in 174 cases, with two more k-points each way in rev-vdW-DF2. Lone atoms' formation energies then moved by a mean 0.01 eV (1% of their mean size) and at most 0.14 eV, in 171 cases. The Bader charges' grid wasn't tested.", "Our DFT code, a second code with its own datasets, differed on the energies between states and tops by a mean 0.02 eV (1% of their mean size) and at most 0.14 eV, in 122 cases, and in r²SCAN+rVV10 by a mean 0.02 eV (1% of their mean size) and at most 0.15 eV, in 122 cases. It didn't repeat the formation energies.", "On lattice sites, a larger slab moved those differences in rev-vdW-DF2 by a mean 0.11 eV (13% of their mean size) and at most 0.53 eV, in 18 cases, and the formation energies by a mean 0.09 eV (5% of their mean size) and at most 0.59 eV, in 20 cases.", "Between the atoms, a larger slab moved those differences in rev-vdW-DF2 by a mean 0.08 eV (4% of their mean size) and at most 0.37 eV, in 9 cases, and the formation energies by a mean 0.05 eV (4% of their mean size) and at most 0.20 eV, in 9 cases.", "With three times the starts, on the same potential, 1 of 119 states and 1 of 15 tops were new or over 0.05 eV lower."], "states": {"on the face": {"formation_energy_eV": {"from": "HF less ½ H2, in the gas", "rev-vdW-DF2": -0.54, "RPBE": -0.28, "BEEF-vdW": -0.46, "r²SCAN+rVV10": -0.7, "range": "0.42 eV, 85% of their mean size", "signs": "agree"}, "in_rev-vdW-DF2": {"depth_Å": -1.83, "height_over_the_clean_face's_outermost_atoms_Å": 1.6, "nearest_neighbours_Å": {"Rh": [2.1, 2.1]}, "bader_charge_e": -0.6, "largest_move_of_a_film_atom_Å": 0.05, "strain_energy_of_the_film_without_its_guests_on_the_structures_mesh_eV": 0.05, "wavenumbers_cm-1": "61 200 378", "it_and_its_neighbours_Å": "F 0.00 0.00 1.60; Rh 0.68 1.22 0.04; Rh -1.06 -0.91 0.04"}}, "shallow": {"formation_energy_eV": {"from": "HF less ½ H2, in the gas", "rev-vdW-DF2": 3.68, "RPBE": 3.97, "BEEF-vdW": 3.55, "r²SCAN+rVV10": 3.56, "range": "0.42 eV, 11% of their mean size", "signs": "agree"}, "energy_over_that_on_the_face_eV": {"rev-vdW-DF2": 4.22, "RPBE": 4.26, "BEEF-vdW": 4.01, "r²SCAN+rVV10": 4.26, "range": "0.25 eV, 6% of their mean size", "signs": "agree"}, "in_rev-vdW-DF2": {"depth_Å": 1.64, "height_over_the_clean_face's_outermost_atoms_Å": -1.98, "nearest_neighbours_Å": {"Rh": [2.05, 2.29, 2.3, 2.43]}, "bader_charge_e": -0.64, "largest_move_of_a_film_atom_Å": 1.46, "strain_energy_of_the_film_without_its_guests_on_the_structures_mesh_eV": 1.93, "wavenumbers_cm-1": "174 177 308", "it_and_its_neighbours_Å": "F 0.00 0.00 -1.98; Rh 0.14 -0.14 0.05; Rh 0.83 1.12 -3.81; Rh -0.94 -1.04 -3.81; Rh 1.70 -1.39 -3.02"}}, "deep": {"formation_energy_eV": {"from": "HF less ½ H2, in the gas", "rev-vdW-DF2": 5.04, "RPBE": 5.21, "BEEF-vdW": 4.82, "r²SCAN+rVV10": 4.84, "range": "0.39 eV, 8% of their mean size", "signs": "agree"}, "energy_over_that_on_the_face_eV": {"rev-vdW-DF2": 5.58, "RPBE": 5.5, "BEEF-vdW": 5.28, "r²SCAN+rVV10": 5.54, "range": "0.30 eV, 5% of their mean size", "signs": "agree"}, "in_rev-vdW-DF2": {"depth_Å": 2.45, "height_over_the_clean_face's_outermost_atoms_Å": -2.95, "nearest_neighbours_Å": {"Rh": [1.98, 2.01, 2.01, 2.05]}, "bader_charge_e": -0.62, "largest_move_of_a_film_atom_Å": 0.44, "strain_energy_of_the_film_without_its_guests_on_the_structures_mesh_eV": 2.79, "wavenumbers_cm-1": "385 416 496", "it_and_its_neighbours_Å": "F 0.00 0.00 -2.95; Rh 0.44 -0.36 -4.85; Rh -0.54 -1.62 -1.88; Rh 1.48 0.85 -1.88; Rh -1.59 1.30 -2.92"}}}, "barriers": {"rates": "By transition-state theory for one atom, at kT/h over the highest in free energy of the top and the two states, with no tunnelling or count of equivalent paths. Only that atom vibrates, harmonically and as in rev-vdW-DF2, with modes under 50 cm⁻¹ raised to that. At a top it has the two modes across its own motion.", "°C": [200, 300, 400], "from the face to the shallow state": {"route": "PET-MAD's route has 1 saddle.", "inward": {"barrier_eV": {"rev-vdW-DF2": 4.23, "RPBE": 4.26, "BEEF-vdW": 4.01, "r²SCAN+rVV10": 4.27, "range": "0.26 eV, 6% of their mean size"}, "rev-vdW-DF2_zero_point_change_to_the_top_eV": -0.01, "rev-vdW-DF2_prefactor_at_300_°C_per_s": "2.1e+12", "log10_rate_constant_per_s": {"rev-vdW-DF2": [-32.6, -24.8, -19.2], "RPBE": [-33.0, -25.1, -19.5], "BEEF-vdW": [-30.2, -22.8, -17.6], "r²SCAN+rVV10": [-33.1, -25.2, -19.6], "range": [2.9, 2.4, 2.0]}}, "outward": {"barrier_eV": {"rev-vdW-DF2": 0.01, "RPBE": 0.0, "BEEF-vdW": 0.0, "r²SCAN+rVV10": 0.01, "range": "0.01 eV, of values near zero"}, "rev-vdW-DF2_zero_point_change_to_the_top_eV": -0.01, "rev-vdW-DF2_prefactor_at_300_°C_per_s": "4.2e+12", "log10_rate_constant_per_s": {"rev-vdW-DF2": [12.6, 12.6, 12.7], "RPBE": [12.7, 12.7, 12.7], "BEEF-vdW": [12.8, 12.7, 12.7], "r²SCAN+rVV10": [12.6, 12.6, 12.7], "range": [0.2, 0.1, 0.0]}}, "top_in_rev-vdW-DF2": {"depth_Å": 1.38, "height_over_the_clean_face's_outermost_atoms_Å": -1.89, "nearest_neighbours_Å": {"Rh": [2.04, 2.26, 2.47]}, "bader_charge_e": -0.64, "largest_move_of_a_film_atom_Å": 1.52, "strain_energy_of_the_film_without_its_guests_on_the_structures_mesh_eV": 1.99, "wavenumbers_cm-1": "176 311", "it_and_its_neighbours_Å": "F 0.00 0.00 -1.89; Rh -0.10 -0.45 0.10; Rh 0.72 0.94 -3.82; Rh -1.03 -1.21 -3.78"}, "minima_on_its_two_sides_in_rev-vdW-DF2": {"outer": {"is": "with one of the film's atoms moved by over 1.5 Å", "depth_Å": -1.63, "eV_against_the_top_on_the_structures_mesh": -2.03}, "inner": {"is": "shallow", "depth_Å": 1.61, "eV_against_the_top_on_the_structures_mesh": -0.01}}}, "from the shallow state to the deep state": {"route": "PET-MAD's route has 10 saddles, of which DFT tried the highest 4. DFT tried the tops of 3 routes.", "inward": {"no_single_barrier_or_rate": "In rev-vdW-DF2 on the structures' mesh, the route passes a minimum 4.19 eV under this state, at a depth of -1.8 Å, from which it has to climb 5.77 eV. That minimum would hold the atom, and the top's height wouldn't give the time that this way takes.", "top_over_this_state_eV": {"rev-vdW-DF2": 1.56, "RPBE": 1.36, "BEEF-vdW": 1.41, "r²SCAN+rVV10": 1.5, "range": "0.20 eV, 14% of their mean size"}}, "outward": {"no_single_barrier_or_rate": "In rev-vdW-DF2 on the structures' mesh, the route passes a minimum 5.57 eV under this state, at a depth of -1.8 Å, from which it has to climb 4.19 eV. That minimum would hold the atom, and the top's height wouldn't give the time that this way takes.", "top_over_this_state_eV": {"rev-vdW-DF2": 0.2, "RPBE": 0.12, "BEEF-vdW": 0.13, "r²SCAN+rVV10": 0.22, "range": "0.10 eV, 60% of their mean size"}}, "top_in_rev-vdW-DF2": {"depth_Å": 2.47, "height_over_the_clean_face's_outermost_atoms_Å": -2.82, "nearest_neighbours_Å": {"Rh": [2.03, 2.03, 2.08, 2.12]}, "bader_charge_e": -0.64, "largest_move_of_a_film_atom_Å": 0.89, "strain_energy_of_the_film_without_its_guests_on_the_structures_mesh_eV": 3.25, "wavenumbers_cm-1": "318 407", "it_and_its_neighbours_Å": "F 0.00 0.00 -2.82; Rh -0.52 -1.39 -1.44; Rh 0.53 -0.01 -4.78; Rh 1.52 1.16 -2.00; Rh -1.40 1.58 -2.95"}, "minima_on_its_two_sides_in_rev-vdW-DF2": {"outer": {"is": "with one of the film's atoms moved by over 1.5 Å", "depth_Å": 1.23, "eV_against_the_top_on_the_structures_mesh": -0.53}, "inner": {"is": "deep", "depth_Å": 2.45, "eV_against_the_top_on_the_structures_mesh": -0.2}}}}, "doubts": ["Some of these results are doubtful; see the notes after them."], "notes_on_the_results": {"doubts": ["The shallow state has one of the film's atoms 1.5 Å off its site, so its energy includes that rearrangement.", "The deep state isn't the lowest that was found. A structure with one of the film's atoms moved by over 1.5 Å lies 0.48 eV lower, in rev-vdW-DF2 on the structures' mesh, and such structures weren't sought for themselves."]}, "run_times": ["rev-vdW-DF2 single points on a crystal at several volumes in VASP (1 atoms): 361 s on 16 vCPUs (AMD EPYC).", "RPBE single points on a crystal at several volumes in VASP (1 atoms): 28 s on 16 vCPUs (Intel Xeon).", "BEEF-vdW single points on a crystal at several volumes in VASP (1 atoms): 242 s on 16 vCPUs (Intel Xeon).", "r²SCAN+rVV10 single points on a crystal at several volumes in VASP (1 atoms): 82 s on 16 vCPUs (AMD EPYC).", "a search with the learned potential PET-MAD, 6 runs (56 to 57 atoms): 18 to 5,971 s each on 16 vCPUs (AMD EPYC, Intel Xeon).", "rev-vdW-DF2 relaxation of a slab in VASP, with the learned potential PET-MAD choosing the steps, 14 runs (56 to 57 atoms): 780 to 5,539 s each on 16 vCPUs (AMD EPYC, Intel Xeon).", "rev-vdW-DF2 single point on a slab in VASP, with Bader's charges by critic2, 6 runs (56 to 57 atoms): 820 to 1,633 s each on 16 vCPUs (AMD EPYC, Intel Xeon).", "RPBE, BEEF-vdW and r²SCAN+rVV10 single points on a slab in VASP, 6 runs (56 to 57 atoms): 3,254 to 7,102 s each on 16 vCPUs (AMD EPYC, Intel Xeon).", "rev-vdW-DF2 test for spin in VASP (56 atoms): 4,342 s on 16 vCPUs (AMD EPYC).", "rev-vdW-DF2 test for spin, force constants of a guest, and single point without it in VASP, 5 runs (57 atoms): 5,141 to 22,362 s each on 16 vCPUs (AMD EPYC, Intel Xeon).", "rev-vdW-DF2 search for a saddle in VASP, with the learned potential PET-MAD choosing the steps, 9 runs (57 atoms): 1,771 to 3,528 s each on 16 vCPUs (AMD EPYC, Intel Xeon).", "rev-vdW-DF2 relaxations from a saddle's two sides in VASP, with the learned potential PET-MAD choosing the steps, 3 runs (57 atoms): 8,492 to 10,764 s each on 16 vCPUs (AMD EPYC, Intel Xeon).", "rev-vdW-DF2 band between two minima in VASP, with the learned potential PET-MAD choosing the steps (57 atoms): 3,433 s on 32 vCPUs (AMD EPYC).", "rev-vdW-DF2 relaxation of a molecule, and its single points in four functionals, in VASP, 2 runs (2 atoms): 132 to 278 s each on 16 vCPUs (AMD EPYC, Intel Xeon)."]}